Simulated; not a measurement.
{"formula": "InAl3P4", "space_group": "P-43m", "property": "point defect", "of": {"defect": "interstitial H"}, "method": {"name": "HSE06 supercell at one k-point, with the atoms relaxed from where r²SCAN left them after a search in PBEsol, and corrected for its size, with r²SCAN's changes of energy in a larger supercell of 96 atoms", "program": "VASP 6.6.1, with our DFT code for the band gap and the permittivities, and pydefect 0.10.1 for the correction", "known_error": "Hydrogen's levels were 0.09 eV from measured ones on average in eight semiconductors; those tests had no larger supercell and no relaxation in the hybrid."}, "notes": ["Only its likeliest places were calculated, so a lower one may have been missed. Only the nearest neighbours are listed, so longer bonds may be left out.", "The remaining notes are on the crystal's structure and ground state.", "The gap in r²SCAN is typically 20 to 30% too narrow, by our tests."], "caution": "Some of these results are doubtful; see the notes after them.", "values": {"host_band_gap_eV": 2.41, "stable_charges": [1, -1], "transition_levels": [{"charges": "+1/-1", "above_valence_band_eV": 1.41, "below_conduction_band_eV": 1.0}]}, "structure": {"cell": {"a": 5.58}, "sites": [["In", "1a", 0, 0, 0], ["Al", "3c", 0, 0.5, 0.5], ["P", "4e", 0.261, 0.261, 0.261]], "relaxed_in": "r²SCAN", "starting_structure": "an ordered model of a disordered alloy, made by putting other elements into a structure from the Materials Project or the Crystallography Open Database and relaxing it with the learned potential PET-OMat"}, "ground_state": {"method": "r²SCAN", "program": "our DFT code", "energy_above_hull_meV_per_atom": 12, "magnetic_order": "none"}, "notes_on_the_results": {"notes": ["Charges from +1 to −1 were calculated, in a supercell of 48 atoms whose images lie 9.7 Å apart. There, at one mean-value k-point, away from Γ, VASP relaxed 13 defect structures with PBEsol, and then, with r²SCAN, the best at each charge that the defect held. A relaxation stops, often at its first step in the second functional, once it is predicted to gain under 4 meV more in the first or 8 meV in the second, and that gain is counted. One that runs out of steps may have up to 50 meV left. The size correction (after Kumagai and Oba) uses a static permittivity of 10.2.", "VASP then relaxed the perfect cell and four of the defect's structures in HSE06, on the same lattice. The perfect cell's atoms moved by up to 0.01 Å, which gained 0.00 eV, and the defect's structures were given the same moves beforehand. The valence-band top is the perfect cell's highest level, moved by r²SCAN's step from its k-point to the true top, and the gap of 2.4 eV is HSE06's by our DFT code.", "With r²SCAN, VASP also relaxed the states that are stable or nearly so in a larger supercell, of 96 atoms whose images lie 13.7 Å apart, and corrected them likewise. That changed their energies by 0.00 eV at +1, −0.03 eV at 0 and −0.05 eV at −1. HSE06 wasn't run in that cell, and its energies at those charges are given the same changes.", "As the Fermi level rises through the gap, the defect's charge goes from +1 to −1. (+1/−1) lies 1.41 eV above the valence-band top and 1.00 eV below the conduction-band bottom. It takes more than one electron at once (negative U), and there the charge 0 lies 0.63 eV higher.", "Counting from the valence-band top, the study from r²SCAN's energies, in the same gap, has (+1/−1) at 1.38 eV.", "At a charge of +1, it has 1 P at 1.42 Å. At a charge of −1, it has 3 Al at 1.93 to 2.40 Å and 1 In at 2.56 Å.", "The defect's own relaxation in HSE06 gained 0.02 eV at +1, 0.01 eV at 0 and 0.01 eV at −1.", "From H₂ gas at 1000 K and 1 bar, whatever else that would form, H⁺ costs 0.75 eV with the Fermi level at the valence-band top.", "HSE06 often makes so wide a gap too narrow, by a few tenths of an eV or, in the widest, by over 2 eV, so levels may lie further from one edge or both than is given, and one just inside the true gap may be missed."]}, "run_times": {"this_property": ["Our DFT code, r²SCAN single point (8 atoms, 54 k-points): 6 s on 4 vCPUs (AMD EPYC).", "Our DFT code, HSE06 single point (8 atoms, 54 k-points): 10 s on 16 vCPUs (AMD EPYC).", "Our DFT code, r²SCAN single point with band energies (8 atoms, 108 k-points, bands at 4 k-points): 5 s on 4 vCPUs (AMD EPYC).", "Our DFT code, r²SCAN DFPT Γ-point phonons, permittivity and Born charges with their ground state (8 atoms, 5×5×5 k-mesh, 5×5×5 k-mesh for the density and further k-points of its own for the field's response): 13 s on 16 vCPUs (AMD EPYC).", "pydefect, finite-size charge corrections, 21 runs: 2 to 3 s each on 4 vCPUs, summing to 48 s.", "Its runs, timed or not, include those on the perfect crystal, and the semilocal search for the defect's structures."]}}